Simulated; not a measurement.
{"formula": "Sr2Bi3", "space_group": "Pnna", "property": "Seebeck coefficient against doping and temperature", "of": {"carriers": "holes"}, "method": {"name": "Boltzmann equation at a constant relaxation time, on r²SCAN's bands with spin–orbit coupling and without rVV10", "program": "The DFT code and BoltzTraP2 26.3.1", "known_error": "In our tests on six undoped semimetals at 300 K, it had the wrong sign in four, and missed the measured coefficients by 9 to 177 μV/K. In later tests with the DFT code on ScAs and WSi₂, whose bands overlap by over 1 eV, it had the right signs, and missed their small coefficients by up to 7 μV/K. Our only test on a doped crystal whose bands overlap by over 0.1 eV in r²SCAN was Cu₃SbSe₄, which is really a semiconductor, and there it missed measured coefficients by up to 340 μV/K. Our checks add no k-points between the lines that a note describes, so a value can occasionally be off by several times what they show, above all where many bands cross near an edge, as in a supercell."}, "notes": ["Each mass is that of one parabolic band with as many holes and the same conductivity or Seebeck coefficient. Those are of the holes alone, and count the undoped crystal's own among them.", "The values without an axis are for grains of all orientations side by side.", "While one sign of carrier conducts, the coefficient depends on how the relaxation time changes with energy, and not on its length. The second set of values has scattering in proportion to the density of states, which in doped crystals missed measurements by more, nearly always falling short, and sometimes had the wrong sign. Among undoped semimetals it had the measured sign in CoSi, NbP, NbAs, TaAs and ScAs, but on r²SCAN's bands not in Fe₂VAl.", "Doping only moves the Fermi level in the static crystal's bands, which is crude at 10²¹ per cm³. Phonon drag and polarons are left out, and whether the crystal can be so doped or so heated isn't calculated."], "caution": "Some of these results are doubtful; see the notes after them.", "structure": {"cell": {"a": 15.586, "b": 6.802, "c": 6.612}, "sites": [["Sr", "4c", 0.25, 0, 0.06], ["Sr", "4d", 0.0005, 0.25, 0.25], ["Bi", "4d", 0.4278, 0.25, 0.25], ["Bi", "8e", 0.1547, 0.0623, 0.5787]], "relaxed_in": "r²SCAN+rVV10", "starting_structure": "a measured one from the Crystallography Open Database"}, "values": {"net_doping_per_cm3": [1e+18, 1e+19, 1e+20, 1e+21], "seebeck_coefficient_microvolt_per_K": {"300 K": [-9, -9, -9, -4], "600 K": [-14, -14, -14, -13], "900 K": [-18, -18, -19, -22]}, "seebeck_coefficient_with_scattering_by_density_of_states_microvolt_per_K": {"300 K": [-8, -8, -7, -1], "600 K": [-12, -12, -11, -15], "900 K": [-19, -19, -19, -29]}, "seebeck_coefficient_by_axis_microvolt_per_K": {"a": {"300 K": [-30, -30, -31, -21], "600 K": [-44, -44, -46, -36], "900 K": [-49, -49, -50, -46]}, "b": {"300 K": [-7, -7, -7, -3], "600 K": [-12, -12, -12, -10], "900 K": [-16, -16, -16, -19]}, "c": {"300 K": [-7, -7, -7, -4], "600 K": [-12, -12, -12, -13], "900 K": [-16, -16, -16, -22]}}, "conductivity_over_relaxation_time_1e18_per_ohm_m_s": {"300 K": [120, 120, 120, 110], "600 K": [120, 120, 120, 110], "900 K": [120, 120, 120, 110]}, "conductivity_over_relaxation_time_by_axis_1e18_per_ohm_m_s": {"a": {"300 K": [26, 26, 25, 14], "600 K": [26, 26, 25, 17], "900 K": [26, 26, 25, 19]}, "b": {"300 K": [170, 170, 170, 160], "600 K": [170, 170, 170, 160], "900 K": [170, 170, 170, 160]}, "c": {"300 K": [160, 160, 160, 150], "600 K": [160, 160, 160, 150], "900 K": [160, 160, 160, 150]}}, "undoped_seebeck_coefficient_microvolt_per_K": {"300 K": -9, "600 K": -14, "900 K": -18}, "undoped_seebeck_coefficient_with_scattering_by_density_of_states_microvolt_per_K": {"300 K": -8, "600 K": -12, "900 K": -19}, "undoped_seebeck_coefficient_by_axis_microvolt_per_K": {"a": {"300 K": -30, "600 K": -44, "900 K": -49}, "b": {"300 K": -7, "600 K": -12, "900 K": -16}, "c": {"300 K": -7, "600 K": -12, "900 K": -16}}, "undoped_conductivity_over_relaxation_time_1e18_per_ohm_m_s": {"300 K": 120, "600 K": 120, "900 K": 120}, "undoped_conductivity_over_relaxation_time_by_axis_1e18_per_ohm_m_s": {"a": {"300 K": 26, "600 K": 26, "900 K": 26}, "b": {"300 K": 170, "600 K": 170, "900 K": 170}, "c": {"300 K": 160, "600 K": 160, "900 K": 160}}, "undoped_carriers_of_each_sign_per_cm3": {"300 K": 9.5e+20, "600 K": 9.8e+20, "900 K": 1e+21}, "fermi_level_below_the_valence_band_top_eV": {"300 K": [0.47, 0.47, 0.48, 0.6], "600 K": [0.47, 0.47, 0.48, 0.6], "900 K": [0.47, 0.47, 0.48, 0.59]}, "conductivity_mass_in_electron_masses": {"300 K": [0.43, 0.43, 0.44, 0.57], "600 K": [0.45, 0.45, 0.46, 0.61], "900 K": [0.49, 0.49, 0.5, 0.66]}, "seebeck_mass_in_electron_masses": {"300 K": [0.32, 0.32, 0.32, 0.31], "600 K": [0.33, 0.33, 0.33, 0.23], "900 K": [0.32, 0.32, 0.31, 0.17]}, "overlap_of_these_bands_eV": 1.11}, "ground_state": {"method": "r²SCAN+rVV10", "program": "dft", "energy_above_hull_meV_per_atom": 0, "magnetic_order": "none"}, "notes_on_the_results": {"notes": ["The undoped crystal's own electrons and holes change the coefficient by 10 μV/K or more up to 10²¹ per cm³ at 300 K, up to 10²¹ at 600 K and up to 10²¹ at 900 K, and the second set's often at heavier doping and lower temperature too. Those values, of which some even have their sign reversed, hang on the overlap, and on giving electrons and holes the same relaxation time. r²SCAN can close a real gap. HSE06 gives these bands no gap.", "The bands have an overlap of 1.11 eV, against an overlap of 1.28 eV without spin–orbit coupling. A narrow gap or an overlap can change much with the method, and these results with it.", "The sums count the calculated bands' states within 1.2 eV of the band edges, with BoltzTraP2's limit on the Fermi function's argument (fd._FD_XMAX) set to 60. For the second set, our script finds the mean squared velocity at each energy in bins of 0.005 meV, on up to eight randomly shifted k-meshes.", "BoltzTraP2 interpolated the bands from 1,503 k-points that symmetry leaves distinct, and misses further points in and around the overlap by about 4 meV. The crystal's lattice planes lie up to 15.6 Å apart, so each k-point near a band edge was put on a line of 16 across the zone, at right angles to those planes. As a check, the sums were repeated with lines of half as many, and with a Fourier series that is smoother from one line to the next, and on a coarser mesh of the interpolated bands, each time with other random shifts. That changes the given tables of Seebeck coefficients and conductivities by 3% or less, with a coefficient's size taken as at least 86 μV/K and at most 500.", "If the real crystal has a gap, even HSE06 may leave it too narrow or closed, since the structure was relaxed without one, which can move the bonds that set it.", "The undoped values hang on the overlap, and the coefficient above all on the assumption that electrons and holes have the same relaxation time.", "No doping that was calculated gives the coefficient the carriers' own sign, so they have no power factor.", "The remaining notes are on the crystal's structure and ground state.", "An estimate puts this formula's other structure higher. It rests on a stored DFT result in the DFT code's r²SCAN, shifted by a fit to the scale of the DFT code's r²SCAN+rVV10. Only the shift depends on a structure that a learned potential relaxed."]}, "run_times": {"this_property": ["r²SCAN single point (20 atoms, 18 k-points): 40 s on 4 vCPUs (Intel Xeon).", "r²SCAN single point (20 atoms, 144 k-points): 18 s on 16 vCPUs (AMD EPYC).", "r²SCAN single point with band energies (20 atoms, 72 k-points, bands at 94 k-points): 42 s on 16 vCPUs (AMD EPYC).", "r²SCAN+SOC single point with band energies, 6 runs (20 atoms, 80 k-points): from 51 s (bands at 18 k-points) to 3.8 min (bands at 127 k-points) on 16 vCPUs (AMD EPYC), summing to 17 min.", "r²SCAN+SOC single point with band energies, 6 runs (20 atoms, 80 k-points): from 4.0 min to 9.5 min (both of those: bands at 151 k-points) on 16 vCPUs (Intel Xeon), summing to 33 min.", "BoltzTraP2, band interpolation and Boltzmann transport, 4 runs (20 atoms, 20 bands): from 26 s (1,082 irreducible k-points) to 69 s (1,503 irreducible k-points) on 4 vCPUs (Intel Xeon), summing to 2.7 min.", "Together these used 14 vCPU-hours."]}}